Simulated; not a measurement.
{"property": "adsorption energy", "adsorbate": "ZrCl4", "adsorbate_name": "zirconium tetrachloride", "adsorbate_formula": "Cl4Zr", "surface": "graphite(0001)", "series": ["Adsorption of the compounds MCl4 on graphite(0001), changing the central atom M", "Adsorption of ZrCl4 on layered materials, changing the material"], "definition": "The energy of the slab with one adsorbate, less those of the relaxed clean slab and the free adsorbate, so that a negative one means binding. It has no zero-point, thermal or spin–orbit term.", "method": "Plane-wave PAW DFT, with a dipole correction and Gaussian smearing of 0.2 eV, extrapolated to none. r²SCAN+rVV10 relaxed the slabs at a cutoff of 570 eV with a shifted 3×3 mesh. rev-vdW-DF2 and RPBE-D3 are self-consistent single points on those structures, at 510 eV. D3 is the dftd3 library's, with zero damping for RPBE. The free adsorbate is in a box, at Γ with 0.01 eV of smearing. The DFT code's cutoffs are the middle of a smooth edge, and its single points have its search for lower electronic states. The slab's runs have no spin.", "slab": "The slab was cut from the bulk crystal, with 3 sheets. The lowest 2 are held. Its cell has 150 C, and one adsorbate on one side, which is 0.77 per nm².", "search": "The learned potential PET-MAD with D3 and another learned potential proposed poses from 208 starts and 48 further moves. DFT took a few steps in 4 trials, and went on to relax 3. The search was for the whole molecule, and didn't look for its reactions, whose products may lie much lower. Starts were put in contact, so a barrier may lie between the gas and a structure here.", "known_errors": "Against 9 measured energies of hydrocarbons, N₂ and CO on graphite or graphene, r²SCAN+rVV10 passed our check. It missed them by 0.01 eV on average (3% of their mean), and changes between like cases by 0.02 eV (7%). The other methods' errors in the energies were 6% in rev-vdW-DF2 and 6% in RPBE-D3. None of those adsorbates had Cl or Zr, so this case counts as unchecked. In 76 adsorptions of molecules on silicon and, less often, its oxide and nitride, mostly weak ones, the mean differences from our values corrected to CCSD(T) were 8% (0.05 eV) for r²SCAN+rVV10, 10% for rev-vdW-DF2, 12% for ωB97M-V, 15% for RPBE-D3 and 17% for HSE06-D3. In 70 random cases, two searches that were at least as thorough as this one differed by over 0.05 eV in five (by up to 1.2 eV, or about 50%), and in a sixth only one of them found a minimum with the molecule whole. So a lower structure is missed in a few per cent or more. In 25 cases, 1.3 to 2 times the area moved the energy by 0.02 eV on average (1%), and 0.19 at most. In 27 cases on nine crystalline faces, a slab half as thick again moved it by 0.01 eV on average (1%) and 0.08 at most, but on rutile TiO₂(110) the thickness moved it by up to 0.3 eV (12%).", "adsorption_energy_eV": {"r²SCAN+rVV10": -0.49, "rev-vdW-DF2": -0.44, "RPBE-D3": -0.45}, "agreement": "The 3 functionals agree on the sign. They span 0.05 eV, or 10% of r²SCAN+rVV10's value.", "in_r²SCAN+rVV10": {"geometry": {"about": "A bond here is a distance within 0.4 Å of the sum of two covalent radii, or 0.3 Å with H.", "binding": "No atom of it is within bonding distance of the surface, and it has no ordinary hydrogen bond.", "pair_that_comes_nearest_to_a_bond_ang": {"adsorbate Zr to surface C": 4.02}, "height_of_its_lowest_Cl_over_the_outermost_C_ang": 3.31, "its_most_changed_bonds_free_and_adsorbed_ang": {"Zr–Cl": [[2.323, 2.327], [2.323, 2.327], [2.324, 2.327], [2.323, 2.322]]}, "largest_move_in_the_slab_but_for_H_ang": {"C": 0.08}, "shortest_distance_to_its_periodic_images_ang": 8.46}, "parts_of_the_energy_eV": {"straining_the_slab": 0.0, "straining_the_adsorbate": 0.01, "joining_the_two_in_those_shapes": -0.5}, "rVV10's_term_within_the_whole_eV": -0.37, "bader_charges_e": {"net_on_the_adsorbate's_atoms": -0.01}, "dipole_of_the_free_adsorbate_debye": 0.01, "work_function_clean_and_covered_eV": [4.29, 4.4], "vibrations": {"about": "Harmonic and unscaled. The slab is fixed. Modes against the surface are rough, and those under 100 cm⁻¹ aren't listed.", "free_per_cm": [425, 423, 422, 373, 105, 104, 104], "adsorbed_per_cm": [422, 418, 418, 371, 113, 113, 108], "change_of_zero_point_energy_on_adsorption_eV": 0.01}, "structure": {"about": "In Å, from the slab's nearest atom, with z along the outward normal.", "cell_ang": [[12.274, 0.0, 0.0], [-6.137, 10.629, 0.0], [0.0, 0.0, 28.0]], "adsorbate": ["Zr 2.39 -1.41 4.03", "Cl 4.39 -0.47 3.32", "Cl 2.39 -1.41 6.35", "Cl 0.57 -0.15 3.32", "Cl 2.20 -3.62 3.32"], "nearest_atoms_of_the_slab": ["C 0.00 0.00 0.00", "C 2.45 -4.25 0.00", "C 4.91 0.00 0.00", "C 1.23 -3.54 0.00", "C 4.91 -1.42 0.00", "C 1.23 0.71 0.00", "C 3.68 0.71 0.01", "C 0.00 -1.42 0.00", "C 3.68 -3.54 0.01", "C 1.23 -2.13 0.01", "C 3.68 -2.13 0.01", "C 2.45 0.00 0.01", "C -1.23 0.71 0.01"]}}, "orbital_levels_from_the_vacuum_eV": {"about": "An empty level within 1.2 eV of the vacuum is left out.", "r²SCAN+rVV10": {"free_adsorbate": {"highest_filled": -8.67, "lowest_empty": -3.37}}}, "runs_below": "They are those on the slab with its adsorbate, and any that ran out of memory. The references' had like inputs, and are left out with their warnings. The first steps were stopped after six on purpose, which the DFT code can call a failure.", "run_times": ["relaxations with a learned potential, and not DFT (155 atoms): 22 s on one shared H100.", "search for poses with the learned potential PET-MAD-S 1.6.0 and D3 (155 atoms): 1,860 s on 16 vCPUs (Intel Xeon).", "r²SCAN+rVV10 first steps from several poses in the DFT code (155 atoms): 1,417 s on 8 vCPUs (AMD EPYC).", "r²SCAN+rVV10 relaxation, 3 runs (155 atoms): 165 to 1,067 s each on 8 vCPUs (Intel Xeon).", "r²SCAN+rVV10 forces at displaced structures, for vibrations, in the DFT code (155 atoms): 2,488 s on 8 vCPUs (AMD EPYC).", "r²SCAN+rVV10 single point, 3 runs (155 atoms): 204 to 1,133 s each on 8 vCPUs (AMD EPYC, Intel Xeon).", "rev-vdW-DF2 and RPBE single points (155 atoms): 133 s on 8 vCPUs (AMD EPYC)."]}